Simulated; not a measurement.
{"formula": "ScNiRuP2", "space_group": "I-4m2", "property": "Bader charges", "method": {"name": "r²SCAN, with Bader's analysis of the density", "program": "our DFT code", "known_error": "In our tests on over 100 crystals, our DFT code's and VASP's mean charges of an element differed by 0.01 e in the median, and by about 0.3 e at most, in perchlorates, where our DFT code's match a calculation with all the electrons."}, "notes": ["A Bader charge is not an oxidation state: in a salt it's usually smaller, and in an alloy it also counts how the atoms share the space.", "Our own script averages the atoms' charges, and gives any maximum of the density on a bond between two like atoms of a non-metal or metalloid to those atoms.", "Electrons between the atoms, as in an electride, count as an atom's unless the density has a maximum there."], "caution": "The crystal's structure or ground state is in some doubt; see the notes after the results.", "values": {"mean_charges_e": {"Sc": 1.61, "Ni": 0.04, "Ru": -0.33, "P": -0.66}, "mean_basin_volumes_Å3": {"Sc": 10.7, "Ni": 11.1, "Ru": 15.7, "P": 15.5}}, "structure": {"cell": {"a": 3.774, "c": 9.636}, "sites": [["Sc", "2a", 0, 0, 0], ["Ni", "2c", 0, 0.5, 0.25], ["Ru", "2d", 0, 0.5, 0.75], ["P", "4e", 0, 0, 0.3865]], "relaxed_in": "r²SCAN", "starting_structure": "a calculated one from the Open Quantum Materials Database"}, "ground_state": {"method": "r²SCAN", "program": "our DFT code", "energy_above_hull_meV_per_atom": 90, "magnetic_order": "ferromagnetic", "kind_of_order_is_decided_in_this_method": false}, "notes_on_the_results": {"notes": ["The remaining notes are on the crystal's structure and ground state.", "The magnetic order is undecided, since the lowest states are too close to rank with confidence. DFT often gives a metal weak moments that the real one lacks, so this one's may not be real."]}, "run_times": {"this_property": ["Our DFT code, r²SCAN single point with Bader charges (5 atoms, 1,600 k-points, spin-polarised): 76 s on 4 vCPUs (AMD EPYC)."]}}